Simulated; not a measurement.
{"material": "amorphous SiO₂/largely crystalline HfO₂ with an oxide layer of 50% Be and 50% V", "family": "dipole layers between amorphous silica and largely crystalline hafnia", "design": {"dopant": "V", "codopant": "Be", "share": 50}, "added_cations_1e14_per_cm2": {"Be": 3.63, "V": 3.63}, "method": "Learned potentials made this structure. NEP89 quenched the two films, and PET-MAD relaxed them, and then, with every mass set to 25 u, melted the middle of the stack at 5000 K, held it at 3200 K for 4.5 ps, cooled it to 1400 K in 9 ps and then to 100 K, and relaxed it. r²SCAN at 500 eV (PAW, Γ point, dipole correction) then relaxed it for up to 12 steps, towards 0.12 eV/Å. Atoms tagged 0 stayed where the potentials put them, and those tagged 2 moved as one body. The undoped stacks' and crystalline oxides' values were calculated beforehand in the DFT code, with the same PAW files. A threshold shift is the vacuum step of a blank, which is the same stack with a layer of HfO₂, less this stack's.", "check_against_measurements": "This method missed its check: for six elements, differences between mean shifts were 0.32 V off, where 0.25 was allowed and predicting no change gives 0.44. That supports a large change's direction, and not its size. The other quantities are unchecked. No measured shift was compared for Be. No measured shift was compared for V.", "limits": "There is no silicon channel, gate metal or fixed charge, and the layer was put at the interface by hand. The potentials have no explicit long-range electrostatics. PET-MAD's energies favour large dipoles more than r²SCAN's do, so it probably exaggerates differences between layers. The slab's free faces can set its gap. The melt's height is fixed by an assumed volume for each oxide, which the added thickness mostly repeats.", "note": "This is one small glass. Its step scatters from glass to glass by 0.6 to 1.2 V, depending on the layer, so only the mean of many is a prediction. A state's shares are as the DFT code divides it among the atoms, and another division would give other shares.", "zero_of_the_shifts": "The blank only adds HfO₂ to HfO₂, which should shift nothing, yet its vacuum step lies 0.26 ± 0.05 V from that of the stack with no layer, for an unknown cause. So the zero of these shifts is unsure by about that much, and those from the blank were mostly more negative than the measured ones.", "threshold_shift_of_all_cells_V": {"mean": 0.004, "standard_error": 0.084, "cells": 123, "mean_from_the_stack_with_no_layer": 0.261}, "r2SCAN": {"vacuum_step_hafnia_less_silica_eV": -1.079, "slab_gap_eV": 2.002, "highest_filled_state_shares": {"O": 0.96, "Si": 0.0, "Hf": 0.04, "Be": 0.0, "V": 0.0}, "lowest_empty_state_shares": {"O": 0.26, "Si": 0.01, "Hf": 0.01, "Be": 0.0, "V": 0.71}, "threshold_shift_V": 0.053, "largest_force_left_eV_per_angstrom": 0.073, "dopants": {"Be": {"effective_coordination_number": 2.87, "oxygen_bond_angstrom": 1.541, "share_of_its_oxygens_on_Si": 0.18, "share_of_its_oxygens_on_Hf": 0.73}, "V": {"effective_coordination_number": 3.8, "oxygen_bond_angstrom": 1.701, "share_of_its_oxygens_on_Si": 0.2, "share_of_its_oxygens_on_Hf": 0.6}}, "Si_O_Si_bridges": 43, "oxygens_on_one_Si": 10, "O_O_bonds": 0}, "structure_from_the_learned_potentials": {"cell_angstrom": [10.5, 10.5, 29.0], "elements": "O Si O Si O O O O O O Si O Si O O O O Si O Si O O O Si O O Si O O O O Si Si Si O O Si O Si O O O O O O O Si Si Si O Si O Si Si O Si O O O O Si O Si Si O O O O O O Si O O Hf O O O O O O O Hf O O Hf O O Hf Hf Hf Hf O O O O O Hf O O O O O Hf O Hf Hf Hf O Hf O Hf Hf O O O Hf O Hf Hf O O O O Hf O O O O O O Hf O O Hf O O Hf O O Hf Hf O O O Be O O V O O V Be O O V O O Be O O V O O O Be O", "tags": "1000110001011011010110111001100111110001110011100010011110000100000001001121121222111222111222112121122121211221121121122122122221122211211222111111111111111111111111", "positions_angstrom": [[1.522, 3.749, 9.736], [8.499, 0.38, 6.556], [6.005, 5.307, 8.148], [9.253, 5.872, 7.091], [6.647, 1.99, 12.187], [6.736, 3.824, 10.289], [2.183, 1.842, 8.337], [8.112, 10.235, 7.999], [0.698, 2.908, 6.416], [6.08, 9.055, 9.464], [9.8, 2.844, 7.264], [10.032, 6.184, 10.844], [0.984, 2.253, 9.38], [5.594, 0.103, 7.53], [3.174, 2.146, 11.094], [8.796, 0.755, 12.335], [1.512, 9.627, 8.005], [6.609, 8.481, 10.875], [10.091, 1.973, 8.6], [9.429, 7.371, 9.892], [4.242, 4.092, 9.641], [7.318, 10.379, 5.544], [7.077, 0.892, 9.942], [2.966, 3.691, 10.52], [6.764, 9.74, 11.916], [7.854, 5.862, 6.259], [1.434, 7.113, 6.242], [2.032, 10.086, 11.591], [2.638, 8.273, 9.984], [1.994, 0.681, 5.976], [9.397, 4.352, 7.63], [1.399, 8.739, 10.958], [9.03, 0.625, 13.945], [1.989, 1.195, 11.754], [1.139, 7.752, 12.193], [5.508, 7.495, 11.564], [5.011, 2.874, 6.341], [5.503, 6.865, 6.041], [4.252, 7.87, 6.049], [8.016, 7.788, 10.573], [3.316, 6.594, 13.294], [0.719, 1.51, 10.779], [9.069, 6.907, 8.354], [4.816, 9.271, 5.333], [10.496, 8.627, 10.068], [2.76, 4.772, 11.666], [6.528, 3.566, 11.888], [2.5, 8.381, 8.397], [2.096, 2.129, 6.732], [8.59, 2.023, 6.534], [2.42, 5.192, 13.17], [5.71, 4.23, 5.76], [5.738, 3.947, 9.024], [0.016, 6.577, 12.369], [7.663, 4.413, 12.755], [7.358, 0.711, 11.542], [9.25, 7.086, 13.197], [1.685, 7.072, 7.861], [0.053, 6.23, 6.123], [9.991, 10.393, 6.25], [1.025, 9.971, 6.475], [5.133, 3.931, 12.591], [6.66, 10.376, 8.712], [6.28, 5.552, 6.547], [3.852, 8.416, 7.516], [5.303, 1.534, 5.459], [3.381, 3.003, 6.307], [5.571, 2.79, 7.886], [1.128, 8.597, 5.647], [10.042, 1.799, 14.571], [5.718, 0.02, 5.906], [2.946, 6.941, 5.556], [7.763, 5.143, 20.008], [8.227, 1.211, 16.873], [6.363, 9.105, 21.847], [6.196, 3.82, 15.078], [7.128, 8.685, 15.402], [6.36, 3.858, 21.849], [0.129, 2.823, 18.766], [8.113, 3.532, 23.66], [8.112, 8.784, 23.66], [4.61, 4.973, 22.142], [1.413, 7.9, 19.92], [0.989, 0.002, 20.027], [9.981, 1.197, 19.569], [9.861, 9.106, 21.844], [1.119, 1.09, 23.607], [8.111, 10.221, 22.134], [0.978, 4.382, 17.819], [2.726, 9.527, 19.302], [8.171, 4.17, 18.247], [9.864, 1.132, 21.653], [4.613, 1.09, 23.606], [2.859, 3.859, 21.849], [6.417, 4.72, 17.618], [4.179, 2.569, 16.476], [4.613, 10.22, 22.135], [4.656, 10.241, 19.986], [1.11, 3.53, 23.667], [9.713, 5.413, 18.114], [6.477, 0.462, 17.37], [6.362, 6.382, 21.657], [2.861, 7.636, 23.239], [8.826, 8.014, 19.129], [2.861, 2.383, 23.234], [4.766, 3.801, 18.091], [9.862, 2.386, 23.235], [2.977, 4.589, 18.22], [8.867, 7.951, 14.939], [1.107, 8.783, 23.661], [1.112, 4.971, 22.142], [10.262, 6.831, 19.588], [7.672, 0.816, 14.896], [2.864, 1.136, 21.647], [8.106, 10.419, 20.002], [2.903, 6.317, 19.513], [4.607, 3.53, 23.663], [5.771, 10.155, 15.295], [4.519, 2.965, 14.287], [9.865, 3.855, 21.848], [8.104, 1.093, 23.604], [1.114, 5.2, 20.036], [1.118, 6.343, 23.611], [1.11, 10.222, 22.134], [1.793, 1.177, 15.864], [2.866, 6.386, 21.655], [2.86, 9.111, 21.852], [9.861, 6.382, 21.657], [8.113, 6.342, 23.612], [3.823, 7.902, 18.938], [6.222, 0.846, 19.487], [6.36, 1.133, 21.648], [4.613, 8.78, 23.66], [6.362, 7.634, 23.239], [8.691, 3.107, 16.451], [2.884, 1.057, 18.388], [9.862, 7.638, 23.236], [0.675, 3.823, 16.01], [4.834, 5.31, 19.918], [6.36, 2.385, 23.232], [8.114, 4.972, 22.14], [4.612, 6.34, 23.616], [1.924, 1.62, 13.276], [5.282, 2.521, 19.389], [1.141, 1.533, 14.532], [2.01, 7.748, 15.294], [8.204, 5.724, 15.261], [1.281, 7.913, 16.693], [10.049, 7.89, 16.487], [7.995, 2.18, 18.79], [7.053, 5.064, 14.301], [8.716, 9.444, 18.905], [4.147, 10.133, 16.453], [0.815, 5.438, 13.213], [3.201, 1.03, 16.769], [1.492, 6.506, 17.796], [4.913, 1.075, 14.202], [6.325, 5.751, 20.199], [4.787, 8.818, 13.958], [9.642, 9.702, 14.316], [4.819, 7.37, 13.188], [1.823, 9.33, 17.511], [9.438, 0.025, 17.918], [2.943, 4.18, 14.284], [9.962, 3.109, 15.553], [5.949, 6.412, 14.077]]}, "structure_after_r2SCAN": {"cell_angstrom": [10.5, 10.5, 29.0], "elements": "O Si O Si O O O O O O Si O Si O O O O Si O Si O O O Si O O Si O O O O Si Si Si O O Si O Si O O O O O O O Si Si Si O Si O Si Si O Si O O O O Si O Si Si O O O O O O Si O O Hf O O O O O O O Hf O O Hf O O Hf Hf Hf Hf O O O O O Hf O O O O O Hf O Hf Hf Hf O Hf O Hf Hf O O O Hf O Hf Hf O O O O Hf O O O O O O Hf O O Hf O O Hf O O Hf Hf O O O Be O O V O O V Be O O V O O Be O O V O O O Be O", "tags": "1000110001011011010110111001100111110001110011100010011110000100000001001121121222111222111222112121122121211221121121122122122221122211211222111111111111111111111111", "positions_angstrom": [[1.512, 3.695, 9.807], [8.499, 0.38, 6.556], [6.005, 5.307, 8.148], [9.253, 5.872, 7.091], [6.42, 1.925, 12.134], [6.71, 3.831, 10.318], [2.183, 1.842, 8.337], [8.112, 10.235, 7.999], [0.698, 2.908, 6.416], [6.101, 9.039, 9.448], [9.8, 2.844, 7.264], [10.064, 6.132, 10.814], [0.982, 2.215, 9.387], [5.594, 0.103, 7.53], [3.13, 2.11, 11.193], [8.668, 0.88, 12.416], [1.512, 9.627, 8.005], [6.615, 8.449, 10.857], [10.091, 1.973, 8.6], [9.436, 7.335, 9.902], [4.236, 4.019, 9.659], [7.318, 10.379, 5.544], [7.064, 0.884, 9.944], [2.968, 3.636, 10.566], [6.79, 9.697, 11.906], [7.854, 5.862, 6.259], [1.434, 7.113, 6.242], [2.045, 10.029, 11.631], [2.639, 8.256, 9.981], [1.994, 0.681, 5.976], [9.397, 4.352, 7.63], [1.41, 8.695, 10.977], [8.919, 0.603, 14.006], [1.922, 1.136, 11.787], [1.171, 7.679, 12.194], [5.495, 7.471, 11.537], [5.011, 2.874, 6.341], [5.503, 6.865, 6.041], [4.252, 7.87, 6.049], [8.012, 7.727, 10.58], [3.379, 6.501, 13.37], [0.709, 1.395, 10.733], [9.069, 6.907, 8.354], [4.816, 9.271, 5.333], [10.495, 8.595, 10.102], [2.824, 4.75, 11.69], [6.5, 3.52, 11.912], [2.5, 8.381, 8.397], [2.096, 2.129, 6.732], [8.59, 2.023, 6.534], [2.447, 5.122, 13.198], [5.71, 4.23, 5.76], [5.738, 3.947, 9.024], [0.041, 6.506, 12.347], [7.736, 4.221, 12.774], [7.283, 0.707, 11.554], [9.248, 7.004, 13.141], [1.685, 7.072, 7.861], [0.053, 6.23, 6.123], [9.991, 10.393, 6.25], [1.025, 9.971, 6.475], [5.203, 3.996, 12.732], [6.66, 10.376, 8.712], [6.28, 5.552, 6.547], [3.852, 8.416, 7.516], [5.303, 1.534, 5.459], [3.381, 3.003, 6.307], [5.571, 2.79, 7.886], [1.128, 8.597, 5.647], [9.942, 1.706, 14.723], [5.718, 0.02, 5.906], [2.946, 6.941, 5.556], [7.622, 4.938, 20.146], [8.141, 1.051, 16.99], [6.242, 8.898, 21.975], [6.247, 3.817, 15.163], [7.092, 8.621, 15.469], [6.24, 3.651, 21.976], [0.098, 2.578, 18.881], [7.993, 3.325, 23.787], [7.992, 8.576, 23.788], [4.49, 4.765, 22.27], [1.311, 7.729, 20.088], [0.887, -0.186, 20.141], [9.879, 0.996, 19.696], [9.741, 8.899, 21.972], [0.999, 0.883, 23.735], [7.991, 10.014, 22.262], [0.859, 4.193, 17.967], [2.614, 9.366, 19.39], [8.022, 3.984, 18.388], [9.744, 0.924, 21.78], [4.493, 0.883, 23.734], [2.739, 3.652, 21.977], [6.294, 4.568, 17.731], [4.152, 2.521, 16.58], [4.493, 10.013, 22.262], [4.54, 10.061, 20.096], [0.99, 3.323, 23.795], [9.58, 5.182, 18.283], [6.386, 0.324, 17.465], [6.242, 6.175, 21.785], [2.741, 7.429, 23.366], [8.784, 7.83, 19.125], [2.741, 2.176, 23.362], [4.649, 3.702, 18.28], [9.742, 2.178, 23.363], [2.854, 4.508, 18.3], [8.798, 7.87, 14.866], [0.987, 8.576, 23.789], [0.991, 4.763, 22.269], [10.166, 6.648, 19.715], [7.576, 0.749, 14.978], [2.744, 0.929, 21.774], [7.985, 10.189, 20.109], [2.77, 6.164, 19.655], [4.487, 3.323, 23.79], [5.715, 10.062, 15.358], [4.56, 2.955, 14.42], [9.745, 3.648, 21.976], [7.984, 0.886, 23.732], [1.003, 5.001, 20.169], [0.998, 6.135, 23.738], [0.99, 10.015, 22.261], [1.795, 1.102, 15.883], [2.746, 6.179, 21.782], [2.74, 8.903, 21.98], [9.741, 6.175, 21.785], [7.993, 6.135, 23.74], [3.697, 7.727, 19.036], [6.11, 0.655, 19.604], [6.24, 0.925, 21.776], [4.493, 8.572, 23.788], [6.242, 7.427, 23.367], [8.587, 2.963, 16.605], [2.81, 0.899, 18.421], [9.742, 7.431, 23.364], [0.576, 3.709, 16.13], [4.719, 5.119, 20.046], [6.24, 2.178, 23.36], [7.993, 4.765, 22.267], [4.492, 6.132, 23.744], [1.682, 1.553, 13.282], [5.193, 2.338, 19.483], [1.043, 1.505, 14.609], [2.282, 7.332, 15.616], [8.271, 5.609, 15.208], [1.275, 7.686, 16.792], [10.114, 7.739, 16.267], [7.917, 1.988, 18.93], [7.097, 4.977, 14.264], [8.606, 9.265, 18.98], [4.074, 10.028, 16.495], [0.843, 5.376, 13.2], [3.186, 0.961, 16.813], [1.237, 6.371, 18.012], [4.864, 1.06, 14.325], [6.207, 5.558, 20.345], [4.801, 8.761, 13.942], [9.498, 9.638, 14.231], [4.861, 7.307, 13.178], [1.72, 9.132, 17.606], [9.331, -0.154, 18.016], [2.918, 4.059, 14.292], [9.849, 2.999, 15.706], [6.107, 6.429, 13.985]]}, "run_times": ["melt and quench of 2 cells with the learned potential PET-MAD, 64 runs (166 atoms): 1,975 to 5,824 s each on 4 vCPUs (AMD EPYC, Intel Xeon).", "r²SCAN relaxation, 127 runs (166 atoms): 112 to 1,187 s each on 16 vCPUs (AMD EPYC, Intel Xeon).", "HSE06 single point, 4 runs (166 atoms): 580 to 856 s each on 16 vCPUs (AMD EPYC, Intel Xeon)."]}